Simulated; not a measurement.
{"formula": "YCo3B2", "space_group": "P6/mmm", "property": "sound speeds, the Debye temperature, and rough estimates of the thermal conductivity", "method": {"name": "Christoffel's equation for sound, starting from the crystal as relaxed in revPBE+D3", "program": "dft", "run_in": "revPBE+D3", "by_quantity": ["Debye temperature, longitudinal speed of sound, transverse speed of sound: revPBE+D3, from the elastic constants"], "in_general": "The elastic constants, from strained cells in the ground state's own method, give the speeds and the Debye temperature. Cahill's model gives the conductivity of a glass, and Slack's formula a rough one for the crystal, with no scattering calculated and the anharmonicity guessed from Poisson's ratio. In our test on 51 measured crystals, with r²SCAN's elastic constants, Slack's was typically off by a factor of 2.6, either way. The ground state's own program gives the stresses. Our own scripts fit the elastic constants to them, and apply the published formulas."}, "values": {"longitudinal_sound_speed_of_a_polycrystal_in_km/s": 7.35, "shear_sound_speed_of_a_polycrystal_in_km/s": 4.29, "Debye_mean_of_the_sound_speeds_in_km/s": 4.74, "highest_sound_speed_in_any_direction_in_km/s": 7.54, "lowest_sound_speed_in_any_direction_in_km/s": 3.74, "acoustic_impedance_of_a_polycrystal_in_MRayl": 55.8, "Debye_temperature_from_the_elastic_constants_in_K": 645, "least_lattice_thermal_conductivity_at_300_K_by_Cahill's_model_in_W/(m_K)": 1.43, "lattice_thermal_conductivity_at_300_K_by_Slack's_formula_in_W/(m_K)": null}, "structure": {"cell": {"a": 4.949, "c": 2.966}, "sites": [["Y", "1a", 0, 0, 0], ["Co", "3g", 0.5, 0, 0.5], ["B", "2c", "1/3", "2/3", 0]], "relaxed_in": "revPBE+D3", "starting_structure": "a measured one from the Crystallography Open Database"}, "notes_on_the_results": {"notes": ["Sound, from the elastic constants by the DFT code's revPBE+D3: in a polycrystal 7.35 km/s lengthwise and 4.29 in shear, from a bulk modulus of 224 GPa, a shear modulus of 139 GPa and a density of 7.58 g/cm³. Its acoustic impedance is 55.8 MRayl.", "The three waves' speeds in km/s are 7.46, 4.62 and 4.46 along a; 6.62, 4.46 and 4.46 along c. Over all directions they range from 3.74 to 7.54.", "Debye temperature: 645 K, from a mean speed of 4.74 km/s, which is over the single crystal's directions and weights the slowest waves most.", "Cahill's model gives 1.43 W/(m K) at 300 K for the conductivity that its lattice would have as a glass, which is roughly the least that it could have.", "In revPBE+D3 it is a metal, whose electrons carry and scatter heat, so Slack's estimate is left out."]}, "run_times": {"this_calculation": ["revPBE+D3 relaxation in a fixed cell for the elastic constants, 4 runs (6 atoms, 4,508 k-points): from 2 s (1 step) to 43 s (3 steps) on 16 vCPUs, summing to 80 s."]}}